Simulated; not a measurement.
{"property": "migration barrier of a dopant or an impurity", "host": "Pt", "host_structure": "fcc", "guest": "O", "defect": "interstitial O", "definition": "The highest point of the lowest path that was found on which the guest can travel without end in at least one direction, counted from the defect's lowest form (a form is a relaxed local minimum). As for diffusion in equilibrium, the path needn't pass through that form, though a guest that starts there has to get out of it first. The guest may take a host atom's site while that atom stays beside it (within 3.3 Å for the lowest form, unless the path has a lower one, and about 4.7 Å on the way). It leaves out the energy to form the defect, and any trapping at others.", "method": "Plane-wave PAW DFT in our DFT code, on the host's r²SCAN lattice, with the supercell fixed and all atoms free. Forms were relaxed from many starts and joined by climbing-image elastic bands, in r²SCAN at 420 eV, in 108 sites with 2×2×2 k-points. In all it took 16 relaxations and 10 bands in r²SCAN. r²SCAN's barrier is from single points on the deciding structures, at 520 eV with 4×4×4 k-points. It has no spin polarisation. There is no zero-point, thermal, spin–orbit or added dispersion term.", "known_errors": "r²SCAN missed 13 measured barriers of H, C, N and O in elemental metals by 0.18 eV on average (at worst 0.60 too high). No compound was checked. The search can miss a lower form or path. A second one, with other random starts and twice the effort, moved 3 of 97 barriers by over 0.1 eV. VASP, on the same structures, came within 0.02 eV of 18 r²SCAN barriers of closed-shell defects in hosts with a gap, on average, and 0.11 at worst.", "migration_barrier_eV": {"r2SCAN": 1.68}, "r2SCAN_barrier_is_for_travel": "in all three dimensions", "directions": {"about": "These are r²SCAN's as relaxed, and those by extent count from form A. Directions and planes are in the conventional cell, and stand for their equivalents, which together may span more dimensions than one path does. All but the lowest had a lighter search, and so are upper bounds.", "r2SCAN_barriers_by_extent_of_travel_eV": {"in all three dimensions": 1.62}}, "path": {"about": "Structures and energies here are r²SCAN's as relaxed, before the final single points, and energies count from form A. A letter stands for all of a form's copies by symmetry, and a hop may be taken either way. Up to five of the lowest forms are listed, with those on the path. Other atoms than those named may lie well off their sites.", "forms": {"A": {"r2SCAN_energy_eV": 0.0, "is": "O between the sites. Nearest to the guest are 4 Pt at 1.99 Å."}}, "hops": [{"hop": 1, "between": ["A", "A"], "largest_moves": "O by 2.0 Å", "r2SCAN_energies_along_it_eV": [0.0, 0.46, 1.37, 1.62, 1.38, 0.4, 0.0], "is_the_highest": true}], "a_sequence_of_hops_that_repeats": [1], "at_the_highest_saddle": "Nearest to the guest are 2 Pt at 1.95 Å and 2 Pt at 2.16 Å."}, "r2SCAN_as_relaxed_by_sites_in_the_supercell_eV": {"108": 1.62}, "structures": {"about": "The cells are the host's r²SCAN ones. The atoms are those within 4.5 Å of the guest, in Å from it, as r²SCAN relaxed them. The saddle needn't lie beside the lowest form.", "space_group": "Fm-3m (225)", "conventional_cell_ang": [[3.94, 0.0, 0.0], [0.0, 3.94, 0.0], [0.0, 0.0, 3.94]], "supercell_ang": [[0.0, 0.0, 11.82], [11.82, 0.0, 0.0], [0.0, 11.82, 0.0]], "lowest_form": ["O 0.00 0.00 0.00", "Pt -1.15 -1.15 -1.15", "Pt -1.15 1.15 1.15", "Pt 1.15 -1.15 1.15", "Pt 1.15 1.15 -1.15", "Pt 0.98 0.98 2.95", "Pt -2.95 0.98 -0.98", "Pt 0.98 -2.95 -0.98", "Pt 2.95 0.98 0.98", "Pt 0.98 2.95 0.98", "Pt -0.98 0.98 -2.95", "Pt -0.98 -2.95 0.98", "Pt -0.98 2.95 -0.98", "Pt 2.95 -0.98 -0.98", "Pt -2.95 -0.98 0.98", "Pt 0.98 -0.98 -2.95", "Pt -0.98 -0.98 2.95", "Pt 3.02 -1.02 3.02", "Pt -3.02 1.02 3.02", "Pt 1.02 -3.02 3.02", "Pt -1.02 3.02 3.02", "Pt 3.02 -3.02 1.02", "Pt -3.02 -1.02 -3.02", "Pt -3.02 -3.02 -1.02", "Pt -3.02 3.02 1.02", "Pt -1.02 -3.02 -3.02", "Pt 3.02 3.02 -1.02", "Pt 1.02 3.02 -3.02", "Pt 3.02 1.02 -3.02"], "highest_saddle": ["O 0.00 0.00 0.00", "Pt 0.63 -1.84 0.00", "Pt -1.84 0.63 0.00", "Pt 0.57 0.57 2.01", "Pt 0.57 0.57 -2.01", "Pt 2.59 0.53 0.00", "Pt 0.53 2.59 0.00", "Pt -1.50 -1.50 1.97", "Pt -1.50 -1.50 -1.97", "Pt 2.45 -1.49 1.96", "Pt -1.49 2.45 1.96", "Pt 2.45 -1.49 -1.96", "Pt -1.49 2.45 -1.96", "Pt -1.53 -3.49 0.00", "Pt -3.49 -1.53 0.00", "Pt 2.50 2.50 1.98", "Pt 2.50 2.50 -1.98", "Pt 0.47 -3.55 2.03", "Pt -3.55 0.47 2.03", "Pt 0.47 -3.55 -2.03", "Pt -3.55 0.47 -2.03", "Pt 0.47 -1.49 3.92", "Pt -1.49 0.47 3.92", "Pt -1.49 0.47 -3.92", "Pt 0.47 -1.49 -3.92", "Pt 2.49 -3.59 0.00", "Pt -3.59 2.49 0.00"]}, "warnings_in_any_run_including_those_set_aside": {"cutoff_below_recommended": "The cutoff of 420 eV is below the recommended 500 eV.", "neb_electronic_states": "The barrier may be based on energies from two different electronic states."}, "run_times": ["a stretch of the search, which is many r²SCAN relaxations and elastic bands, in our DFT code, 3 runs (109 atoms): 2,864 to 6,280 s each on 16 vCPUs (AMD EPYC).", "r²SCAN single point, at the higher cutoff and on the finer mesh, in our DFT code, 2 runs (109 atoms): 617 to 637 s each on 16 vCPUs (AMD EPYC)."]}